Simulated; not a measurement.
{"formula": "Mg2ZnWN4", "space_group": "I-42m", "property": "Seebeck coefficient against doping and temperature", "of": {"carriers": "holes"}, "method": {"name": "Boltzmann equation at a constant relaxation time, on r²SCAN's bands with spin–orbit coupling", "program": "The DFT code and BoltzTraP2 26.3.1", "known_error": "In our only tests with gaps over 1 eV in r²SCAN, on three oxides and TiCoSb, whose gaps reach 2.2 eV, it fell short of all 14 measured coefficients, typically by a third."}, "notes": ["BoltzTraP2 interpolated the bands from 194 k-points that symmetry leaves distinct, and misses further points near the edges by about 1 meV.", "Each mass is that of one parabolic band with as many holes and the same conductivity or Seebeck coefficient.", "The values without an axis are for grains of all orientations side by side.", "While one sign of carrier conducts, the coefficient depends on how the relaxation time changes with energy, and not on its length. The second set of values has scattering in proportion to the density of states, which in doped crystals missed measurements by more, nearly always falling short, and sometimes had the wrong sign.", "Doping only moves the Fermi level in the static crystal's bands, which is crude at 10²¹ per cm³. Phonon drag and polarons are left out, and whether the crystal can be so doped or so heated isn't calculated.", "The remaining notes are on the crystal's structure and ground state.", "The gap in r²SCAN is typically 20 to 30% too narrow, by our tests."], "caution": "Some of these results are doubtful; see the notes after them.", "values": {"net_doping_per_cm3": [1e+18, 1e+19, 1e+20, 1e+21], "seebeck_coefficient_microvolt_per_K": {"300 K": [666, 469, 282, 124], "600 K": [772, 573, 376, 188], "900 K": [817, 619, 421, 226]}, "seebeck_coefficient_with_scattering_by_density_of_states_microvolt_per_K": {"300 K": [541, 345, 165, 67], "600 K": [679, 481, 288, 122], "900 K": [747, 549, 352, 168]}, "seebeck_coefficient_by_axis_microvolt_per_K": {"a": {"300 K": [677, 480, 292, 130], "600 K": [779, 581, 384, 194], "900 K": [822, 623, 425, 230]}, "c": {"300 K": [626, 429, 242, 91], "600 K": [730, 531, 335, 150], "900 K": [785, 587, 389, 198]}}, "conductivity_over_relaxation_time_1e18_per_ohm_m_s": {"300 K": [0.021, 0.2, 2.0, 17], "600 K": [0.016, 0.16, 1.6, 15], "900 K": [0.013, 0.13, 1.3, 12]}, "conductivity_over_relaxation_time_by_axis_1e18_per_ohm_m_s": {"a": {"300 K": [0.024, 0.24, 2.4, 22], "600 K": [0.02, 0.2, 2.0, 19], "900 K": [0.017, 0.17, 1.7, 16]}, "c": {"300 K": [0.014, 0.13, 1.2, 8.2], "600 K": [0.0076, 0.075, 0.73, 5.9], "900 K": [0.0051, 0.051, 0.5, 4.4]}}, "fermi_level_below_the_valence_band_top_eV": {"300 K": [-0.12, -0.06, 0.0, 0.09], "600 K": [-0.32, -0.2, -0.08, 0.05], "900 K": [-0.55, -0.37, -0.19, 0.0]}, "conductivity_mass_in_electron_masses": {"300 K": [1.4, 1.4, 1.4, 1.6], "600 K": [1.7, 1.7, 1.8, 1.9], "900 K": [2.2, 2.2, 2.2, 2.3]}, "seebeck_mass_in_electron_masses": {"300 K": [3.8, 3.8, 4.1, 4.7], "600 K": [4.3, 4.3, 4.3, 4.3], "900 K": [4.1, 4.1, 4.1, 4.0]}, "highest_power_factor_over_relaxation_time_1e10_W_per_m_K2_s": {"300 K": 27, "600 K": 52, "900 K": 62}, "doping_at_that_power_factor_per_cm3": {"300 K": 8e+20, "600 K": 1e+21, "900 K": 1e+21}, "seebeck_coefficient_at_that_power_factor_microvolt_per_K": {"300 K": 139, "600 K": 188, "900 K": 226}, "gap_of_these_bands_eV": 2.4}, "structure": {"cell": {"a": 4.647, "c": 9.357}, "sites": [["Mg", "4d", 0, 0.5, 0.25], ["Zn", "2a", 0, 0, 0], ["W", "2b", 0, 0, 0.5], ["N", "8i", 0.2319, 0.2319, 0.3842]], "relaxed_in": "r²SCAN", "starting_structure": "a calculated one from the Alexandria database"}, "ground_state": {"method": "r²SCAN", "program": "dft", "energy_above_hull_meV_per_atom": 32, "magnetic_order": "none"}, "notes_on_the_results": {"notes": ["The bands have a gap of 2.40 eV, against a gap of 2.41 eV without spin–orbit coupling.", "Within 0.3 eV of their top, the valence bands have maxima at a point near k = (0.43, 0, 0) (4 valleys, in one spin–orbit branch), at a point near k = (0.44, 0, 0.01) (4 valleys, in one spin–orbit branch, 0.03 eV lower), at the zone-boundary point k = (0.5, 0.5, 0) (one valley, in one spin–orbit branch, 0.06 eV lower), at the zone-boundary point k = (0.5, 0.5, 0.5) (one valley, in one spin–orbit branch, 0.06 eV lower) and further off at other points. Here k is in the reciprocal axes of the conventional cell. Valleys with a barrier of under 15 meV between them count as one. Where the coupling parts the spins, a valley that is named for a point may lie beside it.", "The highest power factor is sought among the dopings of 10¹⁷ to 10²¹ per cm³ that give the coefficient the carriers' own sign, and leave the Fermi level within 0.5 eV of the gap. At 600 and 900 K it is still rising at one of those limits."]}, "run_times": {"this_property": ["r²SCAN+SOC single point with band energies, 3 runs (8 atoms, 5×5×5 k-mesh): from 5 s (bands at 48 k-points) to 12 s (bands at 148 k-points) on 16 vCPUs (AMD EPYC), summing to 23 s.", "BoltzTraP2, band interpolation and Boltzmann transport (8 atoms, 14 bands, 194 irreducible k-points): 8 s on 4 vCPUs (AMD EPYC).", "BoltzTraP2, band interpolation and search for valleys (8 atoms, 14 bands, 194 irreducible k-points): 4 s on 4 vCPUs (AMD EPYC).", "Together these used 6.9 vCPU-minutes."]}}